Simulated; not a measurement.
{"formula": "C12H12Br2Cl2CuN2", "space_group": "P-1", "property": "magnetic ground state among collinear orders", "method": {"name": "r²SCAN+rVV10", "program": "dft", "known_error": "On insulators without a U in our tests, it told rightly whether a magnet has a net moment or is an antiferromagnet in 124 of 135, missed measured ordered moments by 0.4 μB on average, and gave an order to 9 of 22 that really have none. Its competing phases and elements may have used any of our builds. Put on one zero, their energies agreed within 0.13 meV per atom in nine of ten, but about one magnetic run in fifty ended in another state."}, "notes": ["The moments are spins alone, and a site's is that within a sphere whose radius is about 0.4 of its atom's shortest bond.", "r²SCAN binds monovalent Cu in halides too weakly against divalent Cu and the metal, by 0.3 to 0.5 eV for each Cu atom in our tests against measurement. So it makes the real CuCl, CuBr and CuI unstable, and halides with less Cu too stable.", "Without a U, the gap in r²SCAN+rVV10 of a compound with moments on an open d shell can be several times too narrow."], "caution": "Some of these results are doubtful; see the notes after them.", "structure": {"cell": {"a": 6.153, "b": 7.253, "c": 9.417, "alpha": 104.35, "beta": 91.03, "gamma": 114.9}, "sites": [["N", "2i", 0.1213, 0.1429, 0.8458], ["H", "2i", 0.0785, 0.7192, 0.5704], ["H", "2i", 0.2787, 0.9633, 0.5427], ["H", "2i", 0.2801, 0.7285, 0.4368], ["H", "2i", 0.3239, 0.4544, 0.56], ["H", "2i", 0.3735, 0.507, 0.2379], ["H", "2i", 0.4791, 0.281, 0.9411], ["Cu", "1a", 0, 0, 0], ["C", "2i", 0.0369, 0.8794, 0.2627], ["C", "2i", 0.0237, 0.2278, 0.629], ["C", "2i", 0.162, 0.7968, 0.487], ["C", "2i", 0.2678, 0.3642, 0.6399], ["C", "2i", 0.3562, 0.2721, 0.8526], ["C", "2i", 0.4358, 0.3866, 0.7511], ["Br", "2i", 0.1009, 0.7172, 0.8756], ["Cl", "2i", 0.3336, 0.0521, 0.2615]], "relaxed_in": "r²SCAN+rVV10", "starting_structure": "a measured one from the Crystallography Open Database"}, "values": {"magnetic_order": "ferromagnetic", "kind_of_order_is_decided_in_this_method": false, "net_moment_μB_per_formula_unit": 1.0, "magnetisation_T": 0.032, "site_moments_μB": {"N": 0.05, "Cu": 0.54, "Br": 0.1}, "list_of_orders": [{"order": "spins opposed in none of the Cu–Cu pairs at 6.15 Å, none at 7.25 Å and all at 9.42 Å", "energy_meV_per_magnetic_atom": 0.0}, {"order": "parallel spins", "energy_meV_per_magnetic_atom": 0}, {"order": "spins opposed in all of the Cu–Cu pairs at 6.15 Å, none at 7.25 Å and all at 9.42 Å", "energy_meV_per_magnetic_atom": 0.1}, {"order": "spins opposed in all of the Cu–Cu pairs at 6.15 Å, none at 7.25 Å and none at 9.42 Å", "energy_meV_per_magnetic_atom": 0.1}]}, "ground_state": {"method": "r²SCAN+rVV10", "program": "dft", "energy_above_hull_meV_per_atom": 234}, "notes_on_the_results": {"notes": ["By their coarse meshes of k-points, the list's energies can be several meV off.", "The lowest orders that were compared lie within 1 meV per magnetic atom of each other, so in this method the crystal would order only below about 10 K, if at all, unless other pairs of spins couple more strongly.", "The magnetic order is undecided, since the lowest states are too close to rank with confidence. One of them has opposed spins and no net moment, and the values are for another.", "This is the lowest state found from nine collinear starts. The list's distances and energies, per Cu, are from rougher runs with fewer k-points, on the structure relaxed from parallel spins. With the full k-points, and relaxed only where that promised a gain, the best other state lies within 0.1 meV per Cu of it. The list leaves out further states, from +0.2 up."]}}